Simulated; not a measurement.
{"formula": "CuHg2GaSe4", "space_group": "I-4", "property": "electric field gradients and quadrupole couplings", "method": {"name": "r²SCAN+rVV10", "program": "dft", "known_error": "These runs use's own PAW data, which differ from the ground state's."}, "notes": ["The gradients are for atoms at rest. Vzz is the tensor's principal value of largest size. A coupling is the size of eQVzz/h, for the isotope's tabulated quadrupole moment Q (Stone, IAEA, INDC(NDS)-0833, 2021). A site's number counts its element's sites in the structure's order.", "Spin–orbit coupling is left out, which can move the gradients at and beside Hg. In our tests it moved some heavy elements' by next to nothing, and Bi's in Bi₂Se₃ by over half.", "The remaining notes are on the crystal's structure and ground state.", "r²SCAN+rVV10 puts Cu's and Ag's filled d levels too high, so such a compound's gap is typically 0.6 to 1.1 eV too narrow, and can close."], "caution": "Some of these results are doubtful; see the notes after them.", "values": {"sites": {"Cu": {"Vzz_1e21_V_per_m2": -0.64, "asymmetry": 0.0, "isotope": "63Cu", "quadrupole_coupling_size_MHz": 3.38, "highest_NQR_line_MHz": 1.69}, "Hg1": {"Vzz_1e21_V_per_m2": 3.3, "asymmetry": 0.0, "Vzz_axis": "along c", "isotope": "201Hg", "quadrupole_coupling_size_MHz": 30.9, "highest_NQR_line_MHz": 15.5}, "Hg2": {"Vzz_1e21_V_per_m2": 9.14, "asymmetry": 0.0, "Vzz_axis": "along c", "isotope": "201Hg", "quadrupole_coupling_size_MHz": 85.5, "highest_NQR_line_MHz": 42.8}, "Ga": {"Vzz_1e21_V_per_m2": -0.6, "asymmetry": 0.0, "isotope": "69Ga", "quadrupole_coupling_size_MHz": 2.48, "highest_NQR_line_MHz": 1.24}, "Se": {"Vzz_1e21_V_per_m2": 10.3, "asymmetry": 0.99}}}, "structure": {"cell": {"a": 5.9, "c": 11.474}, "sites": [["Cu", "2a", 0, 0, 0], ["Hg", "2b", 0, 0, 0.5], ["Hg", "2c", 0, 0.5, 0.25], ["Ga", "2d", 0, 0.5, 0.75], ["Se", "8g", 0.2115, 0.2487, 0.8768]], "relaxed_in": "r²SCAN+rVV10", "starting_structure": "a calculated one from the Alexandria database"}, "ground_state": {"method": "r²SCAN+rVV10", "program": "dft", "energy_above_hull_meV_per_atom": 10, "magnetic_order": "none"}, "notes_on_the_results": {"notes": ["At Cu, Ga and Se, a coarser mesh of k-points may change the gradient by up to a quarter, or by 0.04 × 10²¹ V/m² where it is small.", "We haven't compared a gradient at Hg1 and Hg2 with measurement, so the known error doesn't cover it.", "Where the asymmetry is near 1, Vzz's sign and axis say little."]}, "run_times": {"this_property": ["r²SCAN+rVV10 single point with electric field gradients (8 atoms, 2,000 k-points): 2.6 min on 4 vCPUs (Intel Xeon).", "r²SCAN+rVV10 single point with electric field gradients on a coarser k-mesh as a check (8 atoms, 972 k-points): 1.8 min on 4 vCPUs (Intel Xeon).", "Together these used 18 vCPU-minutes."]}}